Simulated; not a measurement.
{"stack_from_the_bottom_up": "Si-terminated CoSi2(111) | about 12 Cl atoms per nm² | Si-terminated CoSi2(111)", "subject": "The electrical resistance and the adhesion of a join that holds foreign atoms, such as an etch, a precursor or the air leaves, as at the floor of a via in a chip's wiring.", "series": ["Conductors on both sides of about 12 Cl atoms per nm² (what changes is the conductor)", "Cl between two crystals of Si-terminated CoSi2(111) (what changes is its amount)", "About 12 foreign atoms per nm² between two crystals of Si-terminated CoSi2(111) (what changes is their element)"], "method": {"structure": "Plane-wave PAW r²SCAN in our DFT code, at 0 K, with a smooth cutoff centred on 510 eV and no spin–orbit coupling. The slab has 127 atoms and 61 Å², with vacuum beyond it and a dipole correction. Its crystals share one plane lattice, at which each bulk was relaxed along the normal. Each lead's outer planes keep that bulk's spacing, and the upper ones move as one block. The rest was relaxed with 14 k-points in the plane and 0.2 eV of Gaussian smearing, without spin.", "search": "The learned potentials PET-MAD-XS and PET-MAD proposed forms, in 900 relaxations and short anneals. Those varied each crystal's translation and twin, the foreign atoms' places, those of a compound's unlike atoms, and the number of each lead's atoms at its face (by whole formula units), which come from or go to its bulk. 2 of 4 independent searches ended within 0.01 J/m² of PET-MAD's lowest. r²SCAN relaxed 12 forms, and the lowest that kept both leads' crystals whole is given. The faces, their orientation and the repeat were chosen, and the foreign atoms were kept at the join and from forming a gas's molecules, so their loss wasn't tried.", "resistance": "Landauer transmission at zero bias between two semi-infinite perfect crystals, from plane-wave PAW DFT in our DFT code, in r²SCAN, PBEsol and LAK (the meta-GGA of Lebeda, Aschebrock and Kümmel), all on one structure. The junction's potential comes from a slab of 217 atoms, with about 15 Å or more of each crystal, k-points that span 38 Å or more, a Gaussian smearing of 0.1 eV and no search for lower electronic states. Each crystal's potential comes from a bulk run of its own. The plane waves fade out smoothly around 510 eV in r²SCAN, 390 eV in PBEsol and 570 eV in LAK. The conductance per area, G, is averaged over the electrons' energies at 300 K, with the atoms at rest, and is summed over 365 inequivalent k-points in r²SCAN, which the program refined. With G₁ and G₂ the perfect crystals' ballistic conductances, the specific resistance is 1/G − (1/G₁ + 1/G₂)/2, a formula that takes the arriving electrons' directions to be randomised. 1 fΩ m² is 10⁻¹⁵ Ω m².", "adhesion": "The work of separation is the least that was found for a cut at the join, with the foreign atoms free to take any place on either face, so a fast crack may need more. The leads' atoms only relax after each such move, though that can rebuild a face. None comes from or goes to the bulk on parting, so the faces keep any vacancies of the join. The potentials relaxed 928 partings, and r²SCAN their best 8. Those came from two independent searches, whose works differed by 0.02 J/m². They tried other places for the foreign atoms only in cuts that ran among them or within about a plane of the nearest, though then from any depth, and only relaxed the other cuts. Each half keeps the stack's plane lattice, and was shaken and relaxed by r²SCAN, with no other search for reconstructions. The energies are single points with 28 k-points and 0.15 eV of smearing, extrapolated to none, each with a search for lower electronic states, which tries other magnetic orders in r²SCAN only. PBEsol and RPBE use r²SCAN's structures, scaled evenly to their own mean volume of the two leads."}, "checks_and_errors": {"resistance": "This method missed its lab check. On sharp joins of 27 pairs of elemental metals, the main method differed from the resistances measured in cold, mostly sputtered multilayers by a factor of 1.8 on average, with 16 too high, and several off by over threefold. A magnet counted by a quarter of the sum of its two spins' resistances. Without the 4 pairs that mix most in those samples the mean factor was 1.6. Where two pairs' measurements differ by over 75%, it ordered them rightly 83% of the time. Through a layer of h-BN it was many orders of magnitude under the one measurement, whose transferred sheet may not have been in clean contact. We found no usable measurement for a conducting liner, a residue or a compound's join. As a second code, SIESTA with TBtrans repeated 88 of our smaller junctions in PBEsol, on the same structures and by the same formula. Of those, 53 had a liner or residue, and 81 were drawn at random. It gave no result on 2 more. It hadn't finished 2 more. Our DFT code's whole resistance differed from SIESTA's by a median 1.9%, and by at most 17%.", "adhesion": "Works of adhesion missed our lab check, on 12 similar pairs, nearly all with Cu. Clean cells at 0 K differed from the measurements, most of which were made hot, by 99% of their size on average (10 too high).", "our_tests_of_these_stacks": "In 12 stacks, longer leads with refined k-points moved the resistance by under 4%, but by 9% through graphene. In eight, denser k-points moved the work by under 1%. The structure is far less sure. Nearly tied forms have differed twofold in resistance. In ten such joins a repeat of 1.6 to 2 times the area, with nearly the same amount, changed the resistance by a median 11% and by up to 33%. It changed the work by a median 11% and by up to 43%, except that the weakest join's doubled. Those changes include any misses of the searches. In 12 drawn at random, a search of twice the effort from another seed ended over 0.01 J/m² lower twice and higher twice, by up to 0.09 J/m² (about 4% of a typical work). ", "limits": "A join with foreign atoms is in the lowest form that was found with the conductors' faces free to rearrange, and not as a process would leave it. Leads of one conductor are aligned or twinned, so their clean join has no ordinary grain boundary and little or no resistance, whereas two conductors' has its own. The repeat is too small for wide islands. Semilocal functionals can make an oxide or a halide conduct too well."}, "layers_in_r²SCAN": {"lower CoSi2": {"crystal": "fluorite", "surface_cells": 5, "principal_strains_in_the_plane_percent": [0.0, 0.0], "strain_along_the_normal_percent": 0.0}, "Cl": {"atoms": {"Cl": 7}, "atoms_per_nm2": 11.4, "range_of_their_heights_A": 2.91}, "upper CoSi2": {"crystal": "fluorite", "surface_cells": 5, "principal_strains_in_the_plane_percent": [0.0, 0.0], "strain_along_the_normal_percent": 0.0, "least_angle_between_its_closest_rows_and_those_of_the_crystal_below_deg": 0, "orientation": "the lower lead's, turned by 180° about the normal"}, "the_conductor's_atoms_at_the_join_beyond_two_perfect_faces": 0}, "resistance": {"by_method": {"r²SCAN": {"specific_resistance_fOhm_m2": 256, "conductance_per_fOhm_m2": 0.003884, "perfect_crystal's_ballistic_conductance_per_fOhm_m2": 0.825, "percent_of_channels_reflected": 99.5, "program's_estimate_of_the_k_sum's_error_in_the_conductance_percent": 1.0}, "PBEsol": {"specific_resistance_fOhm_m2": 196, "conductance_per_fOhm_m2": 0.00506, "perfect_crystal's_ballistic_conductance_per_fOhm_m2": 0.833, "percent_of_channels_reflected": 99.4, "program's_estimate_of_the_k_sum's_error_in_the_conductance_percent": 1.0}, "LAK": {"specific_resistance_fOhm_m2": 258, "conductance_per_fOhm_m2": 0.003851, "perfect_crystal's_ballistic_conductance_per_fOhm_m2": 0.818, "percent_of_channels_reflected": 99.5, "program's_estimate_of_the_k_sum's_error_in_the_conductance_percent": 1.0}}, "range_across_methods_as_percent_of_their_mean": 26.2, "what_it_adds_to_a_via_of_10_by_10_nm_in_r²SCAN_ohm": 2560}, "adhesion": {"the weakest cut": {"Cl_atoms_on_each_half": {"lower": 2, "upper": 5}, "outer_layers_of_each_relaxed_half_ending_at_its_face": {"lower": "5 Si / 5 Co + 5 Si (over 0.7 Å) / 2 Cl", "upper": "10 Si + 5 Co (over 1.5 Å) / 5 Cl"}, "work_functions_of_the_parted_faces_in_r²SCAN_eV": {"lower half": 4.91, "upper half": 5.51}}}, "other_low_forms": [{"r²SCAN_energy_over_the_given_form_J_m2": 0.007, "r²SCAN_specific_resistance_fOhm_m2": 464, "doubts": ["Some of these results are doubtful; see the notes after them."], "notes_on_the_results": {"doubts": ["In r²SCAN: under 1% of the channels pass, so this is tunnelling, for which the method gives only trends and orders of magnitude."]}}, {"upper_lead's_orientation": "turned by 180° about the normal from the given form's", "r²SCAN_energy_over_the_given_form_J_m2": 0.016, "r²SCAN_specific_resistance_fOhm_m2": 497, "doubts": ["Some of these results are doubtful; see the notes after them."], "notes_on_the_results": {"doubts": ["In r²SCAN: under 1% of the channels pass, so this is tunnelling, for which the method gives only trends and orders of magnitude."]}}], "with_copper_for_comparison": {"Cu(111) | about 12 Cl atoms per nm² | Cu(111)": {"specific_resistance_fOhm_m2": {"r²SCAN": 182, "PBEsol": 129, "LAK": 200}}}, "bonds_and_charges_in_r²SCAN": {"Cl": {"its_atoms": {"Cl": {"atoms": 7, "mean_bader_charge_e": -0.71}}, "their_neighbours": {"Cl-Si": {"shortest_A": 2.08, "within_2.56_A": {"for_each_atom": 1.0, "mean_A": 2.11}}, "Cl-Cl": {"shortest_A": 3.33}, "Cl-Co": {"shortest_A": 2.38, "within_2.78_A": {"for_each_atom": 0.6, "mean_A": 2.43}}}, "the_leads'_atoms_that_it_touches_beyond_that_range": {"Si": {"atoms": 7, "mean_bader_charge_e": 0.96}, "Co": {"atoms": 4, "mean_bader_charge_e": -0.8}}}, "the leads' deeper relaxed planes": {"lower CoSi2": {"Si": {"atoms": 15, "mean_bader_charge_e": 0.59}, "Co": {"atoms": 5, "mean_bader_charge_e": -1.18}}, "upper CoSi2": {"Co": {"atoms": 6, "mean_bader_charge_e": -1.13}, "Si": {"atoms": 15, "mean_bader_charge_e": 0.61}}}, "net_bader_charge_e_per_nm2": {"Cl": -8.1}}, "notes": ["From the bottom up, the repeat's layers of atoms around the Cl are 5 Si / 5 Co + 5 Si (over 0.7 Å) / 2 Cl / 5 Cl / 10 Si + 5 Co (over 1.5 Å), with 1.1, 2.0, 2.6 and 2.6 Å between their mean heights. One plane there is crossed by no bond of under 2.65 Å between the leads' atoms.", "A small or negative work, as in r²SCAN, PBEsol and RPBE, is unsure, since these methods have no long-range dispersion and only r²SCAN relaxed the gap. A negative one can mean that the rearranged halves lie lower, or that the faces repel at that gap in that method.", "In r²SCAN, PBEsol and LAK: under 1% of the channels pass, so this is tunnelling, for which the method gives only trends and orders of magnitude."], "structure": {"about": "The relaxed slab. Its first 30 atoms and its next 30 are perfect crystal, which the lower and the upper lead continue.", "cell_A": [[6.5102, 0.0, 0.0], [-3.2551, 9.3966, 0.0], [0.0, 0.0, 43.0]], "atoms_A": [["Si", 2.17, 7.517, 11.103], ["Si", 5.425, 1.879, 11.103], ["Si", -1.085, 5.638, 11.103], ["Si", 2.17, 0.0, 11.103], ["Si", 2.17, 3.759, 11.103], ["Co", 1.085, 5.638, 10.336], ["Co", 4.34, 0.0, 10.336], ["Co", 4.34, 3.759, 10.336], ["Co", -2.17, 7.517, 10.336], ["Co", 1.085, 1.879, 10.336], ["Si", 3.255, 5.638, 9.569], ["Si", 0.0, 0.0, 9.569], ["Si", 0.0, 3.759, 9.569], ["Si", 0.0, 7.517, 9.569], ["Si", 3.255, 1.879, 9.569], ["Si", 4.34, 0.0, 8.034], ["Si", 4.34, 3.759, 8.034], ["Si", -2.17, 7.517, 8.034], ["Si", 1.085, 1.879, 8.034], ["Si", 1.085, 5.638, 8.034], ["Co", 0.0, 7.517, 7.267], ["Co", 3.255, 1.879, 7.267], ["Co", 3.255, 5.638, 7.267], ["Co", 0.0, 0.0, 7.267], ["Co", 0.0, 3.759, 7.267], ["Si", 2.17, 7.517, 6.5], ["Si", 5.425, 1.879, 6.5], ["Si", -1.085, 5.638, 6.5], ["Si", 2.17, 0.0, 6.5], ["Si", 2.17, 3.759, 6.5], ["Si", 1.071, 0.109, 29.312], ["Si", 4.326, 5.747, 29.312], ["Si", 4.326, 1.989, 29.312], ["Si", 1.071, 7.627, 29.312], ["Si", 1.071, 3.868, 29.312], ["Co", 3.241, 0.109, 30.079], ["Co", -0.014, 5.747, 30.079], ["Co", -0.014, 1.989, 30.079], ["Co", 3.241, 7.627, 30.079], ["Co", 3.241, 3.868, 30.079], ["Si", -1.099, 7.627, 30.846], ["Si", -1.099, 3.868, 30.846], ["Si", 5.411, 0.109, 30.846], ["Si", 2.156, 5.747, 30.846], ["Si", 2.156, 1.989, 30.846], ["Si", -0.014, 1.989, 32.381], ["Si", 3.241, 7.627, 32.381], ["Si", 3.241, 3.868, 32.381], ["Si", 3.241, 0.109, 32.381], ["Si", -0.014, 5.747, 32.381], ["Co", 2.156, 1.989, 33.148], ["Co", -1.099, 7.627, 33.148], ["Co", -1.099, 3.868, 33.148], ["Co", 5.411, 0.109, 33.148], ["Co", 2.156, 5.747, 33.148], ["Si", 1.071, 0.109, 33.915], ["Si", 4.326, 5.747, 33.915], ["Si", 4.326, 1.989, 33.915], ["Si", 1.071, 7.627, 33.915], ["Si", 1.071, 3.868, 33.915], ["Si", 4.264, 3.766, 17.032], ["Si", -2.252, 7.546, 17.054], ["Si", 1.141, 1.798, 17.105], ["Si", 1.171, 5.645, 17.05], ["Si", 4.387, 0.09, 17.06], ["Co", 3.262, 1.875, 16.42], ["Co", 3.27, 5.642, 16.414], ["Co", 0.01, 0.011, 16.422], ["Co", 0.01, 3.783, 16.562], ["Co", -0.006, 7.551, 16.585], ["Si", 5.45, 1.902, 15.676], ["Si", -1.056, 5.639, 15.723], ["Si", -1.057, 9.362, 15.678], ["Si", 2.17, 3.728, 15.661], ["Si", 2.157, 7.538, 15.672], ["Si", 3.249, 5.642, 14.138], ["Si", -0.001, 0.01, 14.137], ["Si", 0.0, 3.772, 14.203], ["Si", 0.0, 7.519, 14.209], ["Si", 3.264, 1.882, 14.135], ["Co", 2.157, 3.762, 13.395], ["Co", 2.151, 7.522, 13.399], ["Co", 5.437, 1.904, 13.396], ["Co", -1.072, 5.646, 13.432], ["Co", -1.075, 9.386, 13.401], ["Si", 4.342, 3.776, 12.647], ["Si", -2.177, 7.512, 12.649], ["Si", 1.093, 1.876, 12.639], ["Si", 1.08, 5.641, 12.637], ["Si", 4.348, 0.015, 12.643], ["Si", 0.526, 5.82, 23.481], ["Si", 0.595, 2.02, 23.423], ["Si", 3.785, 7.544, 23.301], ["Si", 3.551, 3.837, 23.341], ["Si", 3.559, 0.125, 23.314], ["Co", 2.623, 5.732, 24.301], ["Co", 2.598, 1.976, 24.353], ["Co", -0.607, 7.635, 24.288], ["Co", -0.649, 3.878, 23.843], ["Co", 5.873, 0.124, 23.789], ["Si", 1.426, 3.895, 24.82], ["Si", 1.408, 0.076, 24.772], ["Si", -1.708, 5.723, 24.635], ["Si", 4.805, 2.006, 24.493], ["Si", 1.599, 7.719, 24.557], ["Si", -1.16, 7.635, 26.428], ["Si", -1.008, 3.849, 26.18], ["Si", 5.52, 0.134, 26.151], ["Si", 2.1, 5.741, 26.446], ["Si", 2.083, 1.991, 26.487], ["Co", 1.047, 7.693, 26.844], ["Co", 1.045, 3.88, 27.091], ["Co", 1.049, 0.101, 27.075], ["Co", 4.296, 5.691, 26.897], ["Co", 4.316, 1.982, 26.777], ["Si", -0.048, 5.775, 27.793], ["Si", -0.088, 1.987, 27.783], ["Si", 3.202, 7.613, 27.791], ["Si", 3.271, 3.84, 27.806], ["Si", 3.27, 0.13, 27.8], ["Cl", -0.062, 4.863, 21.677], ["Cl", 0.466, 3.02, 18.768], ["Cl", 0.477, 6.702, 18.791], ["Cl", 3.282, 3.694, 21.281], ["Cl", 3.692, 7.244, 21.245], ["Cl", 0.015, 1.129, 21.603], ["Cl", 3.348, 0.013, 21.247]]}, "run_times": ["r²SCAN relaxation of a bulk crystal, in our DFT code (3 atoms): 5 s on 8 vCPUs (AMD EPYC).", "r²SCAN relaxation of the bulk crystals on their common plane lattice, in our DFT code (3 atoms): 11 s on 8 vCPUs (AMD EPYC).", "search for the stack's forms with the learned potentials PET-MAD-XS and PET-MAD, 4 runs (127 atoms): 1,644 to 2,628 s each on 16 vCPUs (AMD EPYC).", "r²SCAN relaxation of the stack, in our DFT code, 12 runs (127 to 130 atoms): 183 to 1,025 s each on 16 vCPUs (AMD EPYC, AMD EPYC 9755, Intel Xeon, Intel Xeon 6975P-C, Intel Xeon Platinum 8259CL, Intel Xeon Platinum 8488C).", "r²SCAN single point of a strained bulk crystal, in our DFT code (3 atoms): 13 s on 8 vCPUs (AMD EPYC).", "r²SCAN single point, in our DFT code, 3 runs (127 atoms): 57 to 60 s each on one H100.", "search for the weakest cut with the learned potentials PET-MAD-XS and PET-MAD, 2 runs (127 atoms): 385 to 403 s each on 16 vCPUs (AMD EPYC).", "r²SCAN relaxation of one of the parted halves, in our DFT code, 12 runs (62 to 65 atoms): 67 to 462 s each on 16 vCPUs (AMD EPYC, AMD EPYC 9755, Intel Xeon, Intel Xeon 6975P-C).", "r²SCAN relaxation of one of the parted halves, in our DFT code, 4 runs (62 to 65 atoms): 12 to 22 s each on one H100.", "r²SCAN single point, in our DFT code, 2 runs (62 to 65 atoms): 539 to 788 s each on 16 vCPUs (AMD EPYC, Intel Xeon).", "PBEsol relaxation of a bulk crystal, in our DFT code (3 atoms): 8 s on 8 vCPUs (AMD EPYC).", "PBEsol single point, in our DFT code, 2 runs (62 to 65 atoms): 353 to 400 s each on 16 vCPUs (Intel Xeon).", "RPBE relaxation of a bulk crystal, in our DFT code (3 atoms): 11 s on 8 vCPUs (AMD EPYC).", "RPBE single point, in our DFT code, 2 runs (62 to 65 atoms): 303 to 359 s each on 16 vCPUs (AMD EPYC, Intel Xeon).", "PBEsol single point, in our DFT code (127 atoms): 37 s on one H100.", "RPBE single point, in our DFT code (127 atoms): 32 s on one H100.", "r²SCAN transmission in our DFT code, 6 runs (217 atoms): 72 to 173 s each on one H100.", "PBEsol transmission in our DFT code, 2 runs (217 atoms): 65 to 139 s each on one H100.", "LAK transmission in our DFT code, 2 runs (217 atoms): 94 to 209 s each on one H100."]}